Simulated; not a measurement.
{"formula": "CuPdSnS4", "space_group": "Imma", "property": "Bader charges", "method": {"name": "r²SCAN, with Bader's analysis of the density", "program": "our DFT code", "known_error": "In our tests on over 100 crystals, our DFT code's and VASP's mean charges of an element differed by 0.01 e in the median, and by about 0.3 e at most, in perchlorates, where our DFT code's match a calculation with all the electrons."}, "notes": ["Sites are numbered by element in the order of the structure's list, and are given only where an element's atoms differ by 0.05 e or more.", "A Bader charge is not an oxidation state: in a salt it's usually smaller, and in an alloy it also counts how the atoms share the space.", "Our own script averages the atoms' charges, and gives any maximum of the density on a bond between two like atoms of a non-metal or metalloid to those atoms.", "Electrons between the atoms, as in an electride, count as an atom's unless the density has a maximum there.", "The values leave out spin–orbit coupling."], "caution": "The crystal's structure or ground state is in some doubt; see the notes after the results.", "structure": {"cell": {"a": 7.278, "b": 7.322, "c": 10.045}, "sites": [["Cu", "4e", 0, 0.25, 0.6345], ["Pd", "4c", 0.25, 0.25, 0.25], ["Sn", "4a", 0, 0, 0], ["S", "8h", 0, 0.0176, 0.2511], ["S", "8i", 0.2485, 0.25, 0.0092]], "relaxed_in": "r²SCAN", "starting_structure": "a calculated one from the Alexandria database"}, "values": {"mean_charges_e": {"Cu": 0.6, "Pd": 0.54, "Sn": 1.67, "S": -0.7}, "charges_of_unlike_sites_e": {"S1": -0.64, "S2": -0.77}, "mean_basin_volumes_Å3": {"Cu": 14.3, "Pd": 14.7, "Sn": 14.4, "S": 22.6}}, "ground_state": {"method": "r²SCAN", "program": "our DFT code", "energy_above_hull_meV_per_atom": 22, "magnetic_order": "antiferromagnetic", "kind_of_order_is_decided_in_this_method": false}, "notes_on_the_results": {"notes": ["The remaining notes are on the crystal's structure and ground state.", "The magnetic order is undecided, since the lowest states are too close to rank with confidence. Only some starts reach its moments, and DFT often gives such a metal moments that the real one lacks, so this one's may not be real."]}, "run_times": {"this_property": ["Our DFT code, r²SCAN single point with Bader charges (28 atoms, 192 k-points, spin-polarised): 2.9 min on 16 vCPUs (AMD EPYC)."]}}